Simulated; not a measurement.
{"formula": "VIr3", "space_group": "Pm-3m", "property": "phonon spectrum", "method": {"name": "harmonic phonons by finite displacements in r²SCAN", "program": "The DFT code for the forces and phonopy 4.13 for the interpolation, with our own scripts for the force constants and sums", "known_error": "In our tests on crystals that r²SCAN makes metals without moments, the entropy at 298 K was typically 2% from the measured one and at worst 13% too low (13 crystals), the highest optical frequency at Γ, without any longitudinal shift, typically 4% and at worst 14% (14), and the zone's boundary wasn't tested."}, "notes": ["The force constants are from frozen waves at 5 distinct wavevectors, on a superlattice that is at least 10 Å across.", "The electrons are smeared by 0.15 eV, which weakens any anomaly that comes from the Fermi surface.", "The sums over the modes are given whether or not the crystal survives to each temperature, and leave out anharmonicity, thermal expansion and the electrons' part.", "The k-points can move a metal's low modes far: in our tests a denser mesh raised one by half in one metal, and made a large imaginary one real in another.", "An instability that the Fermi surface causes between the calculated wavevectors could be missed, as could a weak one to a uniform strain.", "The Debye temperature is that of a Debye spectrum with the same mean frequency, and can lie far from the usual one, which rests on the sound waves.", "The dispersion's lines are in the reciprocal axes of the conventional cell, and run from Γ up to the wave that doubles the primitive cell. A point with * is interpolated, which is least sure for the lowest branches, and can make a real mode imaginary.", "The values leave out spin–orbit coupling.", "The remaining notes are on the crystal's structure and ground state.", "A real form can lie above another if it is made at high pressure or temperature. DFT can also misrank two forms, as r²SCAN puts rutile above anatase, and hcp Co above bcc."], "caution": "The crystal's structure or ground state is in some doubt; see the notes after the results.", "structure": {"cell": {"a": 3.81}, "sites": [["V", "1a", 0, 0, 0], ["Ir", "3c", 0, 0.5, 0.5]], "relaxed_in": "r²SCAN", "starting_structure": "a measured one from the Crystallography Open Database"}, "values": {"has_imaginary_modes": false, "highest_frequency_cm-1": 286, "optical_frequencies_at_gamma_cm-1": [120, 120, 120, 128, 128, 128, 183, 183, 183], "frequencies_at_zone_boundary_cm-1": {"R": [75, 75, 75, 126, 126, 135, 135, 135, 150, 150, 150, 237], "M": [101, 138, 138, 141, 141, 154, 170, 180, 219, 225, 225, 244], "X": [108, 108, 116, 116, 154, 164, 187, 187, 200, 204, 204, 286]}, "dispersion_cm-1": {"(ζ, 0, 0)": {"ζ = 0": [0, 0, 0, 120, 120, 120, 128, 128, 128, 183, 183, 183], "ζ = 1/8*": [40, 40, 64, 121, 121, 126, 139, 139, 158, 185, 185, 188], "ζ = 1/4*": [72, 72, 114, 123, 123, 138, 163, 163, 191, 191, 193, 222], "ζ = 3/8*": [95, 95, 121, 121, 149, 149, 182, 182, 199, 199, 199, 268], "ζ = 1/2": [108, 108, 116, 116, 154, 164, 187, 187, 200, 204, 204, 286]}, "(ζ, ζ, 0)": {"ζ = 0": [0, 0, 0, 120, 120, 120, 128, 128, 128, 183, 183, 183], "ζ = 1/8*": [49, 54, 87, 121, 123, 132, 147, 148, 177, 185, 187, 197], "ζ = 1/4*": [85, 93, 124, 130, 136, 152, 177, 177, 191, 202, 205, 248], "ζ = 3/8*": [102, 123, 130, 136, 144, 166, 173, 177, 213, 215, 233, 246], "ζ = 1/2": [101, 138, 138, 141, 141, 154, 170, 180, 219, 225, 225, 244]}, "(ζ, ζ, ζ)": {"ζ = 0": [0, 0, 0, 120, 120, 120, 128, 128, 128, 183, 183, 183], "ζ = 1/8*": [58, 58, 104, 117, 132, 132, 154, 154, 185, 187, 187, 214], "ζ = 1/4": [88, 88, 105, 148, 148, 158, 173, 173, 184, 184, 209, 268], "ζ = 3/8*": [86, 90, 90, 144, 144, 150, 150, 161, 161, 161, 211, 230], "ζ = 1/2": [75, 75, 75, 126, 126, 135, 135, 135, 150, 150, 150, 237]}}, "density_of_states": {"bin_width_cm-1": 20, "percent_of_modes": [0, 0, 1, 2, 9, 12, 10, 16, 17, 11, 11, 5, 4, 2, 0]}, "mean_frequency_cm-1": 161, "mean_frequency_by_element_cm-1": {"V": 210, "Ir": 144}, "debye_temperature_of_the_mean_frequency_K": 309, "widest_gap_cm-1": 0, "zero_point_energy_meV_per_atom": 29.9, "vibrational_free_energy_meV_per_atom": {"50 K": 30, "100 K": 26, "200 K": 8, "298 K": -21, "600 K": -154, "1000 K": -390}, "vibrational_entropy_J_per_K_mol_atoms": {"50 K": 2.4, "100 K": 10.3, "200 K": 23.9, "298 K": 33.1, "600 K": 50.1, "1000 K": 62.7}, "isochoric_heat_capacity_J_per_K_mol_atoms": {"50 K": 6.5, "100 K": 16.2, "200 K": 22.2, "298 K": 23.6, "600 K": 24.6, "1000 K": 24.8}, "isochoric_specific_heat_at_298_K_J_per_g_K": 0.151, "mean_on_site_force_constant_N_per_m": {"V": 136, "Ir": 253}, "rms_displacement_along_one_axis_at_298_K_Å": {"V": 0.061, "Ir": 0.049}, "rms_displacement_along_one_axis_at_0_K_Å": {"V": 0.04, "Ir": 0.026}}, "ground_state": {"method": "r²SCAN", "program": "dft", "energy_above_hull_meV_per_atom": 19, "magnetic_order": "none"}, "notes_on_the_results": {"notes": ["The zone's boundary is listed only where a wave doubles the cell. The softest mode there has 100% of its kinetic energy on Ir. Ir moves furthest.", "The spectrum has no gap wider than 6 cm⁻¹.", "The remaining notes are on the crystal's structure and ground state.", "The crystal lies 19 meV per atom above another structure of this formula, one from the Materials Project in space group P6_3/mmc."]}, "run_times": {"this_property": ["r²SCAN single point (4 atoms, 3,456 k-points): 5 s on 4 vCPUs (AMD EPYC).", "r²SCAN single point, 8 runs: from 18 s (4 atoms, 3,456 k-points) to 95 s (16 atoms, 864 k-points) on 16 vCPUs (AMD EPYC), summing to 6.2 min.", "phonopy, phonon spectrum and thermal properties from given force constants (4 atoms): 2 s on 4 vCPUs (AMD EPYC).", "phonopy, phonon density of states from given force constants (4 atoms): 1 s on 4 vCPUs (AMD EPYC).", "phonopy, phonon dispersion from given force constants (4 atoms): 1 s on 4 vCPUs (AMD EPYC).", "Together these used 1.7 vCPU-hours."]}}